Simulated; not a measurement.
{"formula": "MgSeO3", "space_group": "Pnma", "property": "barrier to an ion's migration", "of": {"ion": "Mg", "charge": 2, "mechanism": "interstitial", "path": "the easiest"}, "method": {"name": "r²SCAN in a supercell, on paths from nudged elastic bands in the learned potential PET-MAD", "program": "The DFT code, with UPET 0.3.1 and ASE 3.30 for the paths", "known_error": "For insulators' own interstitials we have compared only four barriers with measurements, and plain r²SCAN was 0.2 to 0.4 eV too low for F in three fluorites, and 0.06 for Ag in AgBr."}, "notes": ["The barrier is the least energy, above the lowest form of one isolated interstitial, at which the hops that were found join into an endless path. The energy to make the interstitial, its binding to other defects, and zero-point motion are left out.", "The supercell has 80 atoms and repeats every 10.0 Å, with the crystal's lattice held. The interstitial is made by adding Mg²⁺, against a uniform background charge, so no polaron goes with it.", "The potential's own figures and the hops' lengths come from structures that the learned potential PET-MAD relaxed and DFT didn't. The potential was trained on r²SCAN, and has no notion of charge.", "The search follows a limited number of forms and hops, and can miss a lower path.", "Fixed settings of the search for hops, unless a run says otherwise: BFGS relaxes the defect's forms to 0.015 eV/Å or for 150 steps, whichever comes first. Each hop is first relaxed halfway along, in up to 5 of the roomiest ways past the atoms in between. Only hops that may bear on a barrier, and a few more, get a band, by one of those ways. Another way gets one only if its middle lies below that band's top, so a lower way can be missed. A band starts with 5 to 9 images between its ends, and has springs of 1 eV/Å² and the improved tangent. FIRE moves it to 0.3 eV/Å or for 25 steps, and then, with its top image climbing and looser limits for the others, to 0.04 eV/Å or for 80 steps. A band that passes a resting place is split there. A top image that hasn't settled is then moved on its own, by BFGS. A hop is given up if its ends relax to other places, if over 0.12 eV/Å is left on its top image, or if an atom jumps over 2.2 Å between images. In a larger cell BFGS relaxes each form and saddle to 0.01 eV/Å or for 110 steps, with a saddle kept from moving along its unstable mode, or along its band if none is found. It counts as lost there if its fastest atom's distance to one of its 4 nearest neighbours changes by over 0.3 Å. Any band still running 120 minutes into the search is stopped, and so is any relaxation at 180 minutes.", "Fixed settings of the denser bands in PET-MAD: up to 12 hops that still have no saddle, and may decide the easiest path or the barrier that was asked for, get such bands from two starts, and keep the lower. Those have 7 to 35 images between their ends, whatever number the run has set, and springs of 5 eV/Å². FIRE moves them whole for up to 250 steps, and only then do their top images climb, by BFGS. They are given up 220 minutes into the search, and in this potential the search's other two limits on time are 180 minutes longer than usual.", "Fixed settings of DFT's correction of a hop: it takes up to 10 quasi-Newton steps, which start from the potential's force constants and move no atom over 0.2 Å. They end once the next is predicted to change the energy by under 0.02 eV, or 0.06 after the last that is allowed, and that change is added. A saddle whose first forces reach 0.15 eV/Å (rms) is also tested by a step off it, if any step is left.", "The remaining notes are on the crystal's structure and ground state.", "A real form can lie above another if it is made at high pressure or temperature. DFT can also misrank two forms, as r²SCAN puts rutile above anatase, and hcp Co above bcc.", "The gap in r²SCAN is typically 20 to 30% too narrow, by our tests."], "caution": "The crystal's structure or ground state is in some doubt; see the notes after the results.", "values": {"barrier_eV": 0.51, "path_crosses_the_crystal": "along b", "hops_calculated_in_DFT": [{"between": "form C and form D", "length_Å": 1.36, "saddle_above_the_lowest_form_eV": 0.5}, {"between": "form C and form C", "length_Å": 1.28, "direction": "along b", "saddle_above_the_lowest_form_eV": 0.51}, {"between": "form A and form B", "atoms_move_by_Å": [2.02, 1.49, 1.29], "saddle_above_the_lowest_form_eV": 0.51}, {"between": "form A and form C", "atoms_move_by_Å": [2.03, 1.49], "saddle_above_the_lowest_form_eV": 0.56}, {"between": "form B and form D", "atoms_move_in_step": false, "atoms_move_by_Å": [2.24, 1.36, 1.29], "saddle_above_the_lowest_form_eV": 0.59}, {"between": "form A and form D", "atoms_move_by_Å": [1.97, 1.49, 1.36], "saddle_above_the_lowest_form_eV": 0.62}, {"between": "form A and form C", "atoms_move_in_step": false, "atoms_move_by_Å": [2.68, 1.78, 1.49], "saddle_above_the_lowest_form_eV": 0.62}], "energy_above_the_lowest_form_eV": {"form A": 0.0, "form D": 0.49}, "neighbours_of_the_moving_ion": {"at_the_limiting_saddle": "3 O at 1.83 to 1.94 Å and 2 Se at 2.27 to 2.61 Å", "nearest_other_atom_there": "O at 2.57 Å", "nearest_O_there_had_they_not_moved": "1.62 to 1.95 Å"}, "by_the_learned_potential_alone": {"barrier_without_size_correction_eV": 0.54, "energies_along_the_limiting_hop_without_size_correction_eV": [0.26, 0.32, 0.46, 0.54, 0.44, 0.3, 0.26], "limiting_hop_bows_by_Å": 0.2}}, "structure": {"cell": {"a": 5.933, "b": 7.663, "c": 5.004}, "sites": [["Mg", "4a", 0, 0, 0], ["Se", "4c", 0.0224, 0.25, 0.4819], ["O", "4c", 0.0691, 0.25, 0.8208], ["O", "8d", 0.1825, 0.0787, 0.3619]], "relaxed_in": "r²SCAN", "starting_structure": "a calculated one from the Materials Project"}, "ground_state": {"method": "r²SCAN", "program": "dft", "energy_above_hull_meV_per_atom": 37, "magnetic_order": "none"}, "notes_on_the_results": {"notes": ["As the potential relaxes it in this supercell, without DFT, the interstitial can rest in several forms. Form A is a pair of Mg atoms 2.98 Å apart, in place of one on a site of Mg. Form B, which is 0.15 eV higher, is a pair of Mg atoms 2.58 Å apart, in place of one on a site of Mg. Form C, which is 0.26 eV higher, is at (0.20, 0.17, 0.08), with 3 O at 1.85 to 1.96 Å, 1 more O at 2.23 Å and 2 Se at 2.36 to 2.61 Å. Form D, which is 0.38 eV higher, is a pair of Mg atoms 2.78 Å apart, in place of one on a site of Mg.", "The barrier isn't corrected for the strain between the defect and its periodic copies, which is often worth 0.1 eV. The potential's correction, from a cell of 320 atoms (15.5 Å), wasn't applied, since not every form and saddle could be followed into that cell. By a sum over point charges, the charge's interaction with its copies makes the barrier too low by about 0.6 eV divided by the static permittivity, which wasn't calculated.", "On the potential's interstitial and saddle, r²SCAN found forces of 0.16 eV/Å (rms). Relaxing them in r²SCAN moved atoms by up to 0.06 Å. That took 1 step for the interstitial and 1 step for the saddle.", "Of 40 candidate hops, the potential has a finished band for 27. The search dropped 6 of the 40 beforehand, for lying over about 5 eV halfway or for sliding to another resting place. With no correction for the cell's size, it has the limiting hop's top at 0.54 eV. The lowest hops that this calculation left to the potential are one from form A to form D, in which the interstitial only turns in place, 2 atoms moving by 1.63 and 1.59 Å, with its top at 0.50 eV; one from form B to form C, in which 2 atoms move together, by 2.58 and 1.30 Å, at 0.58 eV; one from form A to form C, in which 2 atoms move together, by 2.32 and 1.49 Å, at 0.58 eV. Those with no finished band include one from form B to form D, in which the interstitial only turns in place, 2 atoms moving by 1.86 and 1.81 Å, whose roughly relaxed middle lies at 0.67 eV.", "By the potential alone, on structures that it relaxed and with its size corrections, joining hops into one network in the ac plane takes 0.01 eV more than its own easiest path.", "No barrier is given for all three directions, since DFT didn't settle the saddle in 10 steps from the learned potential's structure.", "In the supercell the potential has 0.54 eV for the saddle that limits its own easiest path, and on the same structures, with no atom moved, a second potential, PET-OMat, has 0.53 eV.", "The remaining notes are on the crystal's structure and ground state.", "The crystal lies 37 meV per atom above another structure of this formula, one built by analogy with a form of NiSeO₃, in space group C2/c."]}, "run_times": {"this_property": ["The learned potential PET-MAD, relaxations and nudged elastic bands for an interstitial's hops, then single points of the smaller cell in PET-OMat (81 atoms, at least 27 paths, minima and saddles relaxed again with 321 atoms): 3.4 h on 16 vCPUs (Intel Xeon).", "The learned potential PET-MAD, finite-difference Hessian to precondition DFT's steps, 9 runs (81 atoms): 81 s to 2.0 min each on 4 vCPUs (AMD EPYC), summing to 15 min.", "r²SCAN single point, 23 runs (81 atoms, 1 k-point, charged cell): 14 to 25 s each on 4 vCPUs (AMD EPYC), summing to 7.5 min.", "Together these used 57 vCPU-hours."]}}